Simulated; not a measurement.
{"film": "Al3Sc", "face": "Al₃Sc(111)", "precursor": "Sc(N(CH3)2)3", "co_reactants": ["Al(CH3CH(CH2)CH3)3"], "abbreviations": {"CH3CH(CH2)CH3": "isobutyl, C4H9"}, "about": "A calculated cycle of thermal atomic layer deposition (ALD), in growth on one face of the film itself, so it says nothing of nucleation on another material. Its values are calculated, and use a measurement only where they say so. The precursor and the process may never have been tried, and volatility wasn't calculated. * marks an adsorbed species, (g) a gas and (s) a solid. Formulas show which atoms are joined, and no multiple bonds.", "caveat": "In rev-vdW-DF2's tests of this slab with Cl, CO and an adatom, a finer k-mesh than the energies' moved an energy of adsorption by up to 0.03 eV (2.3%), a wider cell (where the site was the same) by 0.04 eV (2.8%), and more held layers by 0.11 eV (7.6%), where the percentages are of those energies' mean size.", "series": ["Thermal ALD on Al₃Sc(111) with Al(CH3CH(CH2)CH3)3, in which the metal's precursor changes", "Thermal ALD on Al₃Sc(111) from Sc(N(CH3)2)3, in which the co-reactant changes", "Thermal ALD from Sc(N(CH3)2)3 and Al(CH3CH(CH2)CH3)3, in which the film or its face changes"], "conditions": "Sc(N(CH3)2)3 at 10 Pa for 2 s, then Al(CH3CH(CH2)CH3)3 at 100 Pa for 10 s, each followed by 5 s in vacuum. Single Sc(N(CH3)2)3 units are in equilibrium with larger molecules, which are taken to land as such units with no barrier.", "method": {"slab": "The slab was cut from the crystal at rev-vdW-DF2's lattice (a = 4.094 Å), and is 7.3 Å thick, with its lowest 50% of atoms held and Al and Sc outermost. In rev-vdW-DF2 it had the lowest surface energy of 9 endings of 5 low-index faces that aren't polar, each in its smallest cell, at chemical potentials midway between those of the film's equilibria with its two neighbouring solids.", "dft": "Plane-wave PAW DFT in our DFT code. Each adsorbed fragment and each step was calculated alone on a slab about 11 to 14 Å wide. Learned potentials proposed poses and paths, and rev-vdW-DF2 gave the structures and the adsorbates' harmonic vibrations. r²SCAN+rVV10, optB88-vdW and RPBE are single points on those. optB88-vdW is close kin to rev-vdW-DF2, so their agreement shows little. RPBE has no dispersion, and can leave a molecule unbound on those structures, which acts as a false barrier to its landing, so its kinetics means little for bulky precursors.", "network": "The steps were listed by rule: the loss of each ligand, the scissions of small fragments, chosen transfers of H and of ligands, and the ways to volatile products. A step outside that list may be faster. A metal complex or silane that any of our cycles doses is taken only in the pose in which it lands, even where a step makes it on the face. Some have a form that is lower by 0.2 to about 2 eV, so such a step can be far too slow. A larger ligand breaks down only by the one or two routes that a rough search with the learned potential PET-MAD found easiest, and takes H in one order. That choice matters: for one Ru precursor, adding other cycles' carbon fragments cut the growth 7 to 600 times, and the precursor's own deposition thousands of times. The co-reactant by itself runs on all this cycle's steps, which depend on the precursor's ligands, so its own deposit, and whether growth counts as self-limited, can differ greatly between cycles on one face.", "rates": "Harmonic transition-state theory, on the adsorbates' own modes less a saddle's lowest, with those under 50 cm⁻¹ raised to that, and ideal gases with their full entropy. There's no tunnelling, and equivalent paths count once. Diffusion and a molecule's landing in its adsorbed state are assumed to have no barrier. An atom joins or leaves a solid, with no barrier, as a bare adatom. On a flat face a lone one usually lies well above the solid, so the last ligand may leave more easily at a real step or island. A metal atom can also do so with one of the face's O, as at a kink, and in a further run with one halogen. Either can give etching, which may or may not be real. Where DFT's layers of a compound film's own elements, or of Al or Zn, gather into islands, atoms also pass straight between those and the solids, which can speed etching as well as growth, though a step's values are a lone adatom's. Other atoms first have to leave theirs.", "simulation": "Our own mean-field rate equations, with 15 sites a nm² and nothing fitted to measurements, ran from the clean face for up to 100 cycles. Residues can go on building up for thousands, so even a growth that isn't marked as still changing may later fall, or stop. By-products never return, one with a metal, Si or B but no C or H leaves no faster than its vapour pressure in that functional allows (where it isn't also a reactant, and the calculated solids and 100 Pa of O2 can make it up; RPBE's is often many powers of ten above the others', and can give false etching), and the face keeps its structure. In a cycle, residues stay on top and block the face, and a solid that their chemical potentials favour is only noted. The precursor was also run by itself, on the steps that all its cycles on this face share, and once more with its metal's carbides, nitrides, oxides and phosphides free to grow and one atomic layer of the film within reach. Any carbon of its own can also become graphite, with no barrier, in a third such run, and in no other. In those three its own O, and its N except on a nitride, are crowded as its other fragments are. No other solid has a surface of its own, so the model can miss the growth of an oxide that ends a real window. The cycles ended sooner only where they repeated exactly, or were very slow to integrate. Any others are marked as still changing if their deposit varied by over 5% plus 0.005 atoms a nm² in the last 30, unless they swing. A swing's mean can depend on the time steps. The metal and each calculated compound of the film's two elements can grow, with no barrier to nucleation or to mixing, though a bare metal atom reaches a compound only through its pure solid, and one atomic layer of the earlier film can react in each cycle, or in the whole of a reactant's run by itself. Many windows rest on that depth. Bare foreign adatoms that are under 1e-20 a site name no solid, unless the face also holds islands of them, or bare carbon chains.", "crowding": "A fragment's binding weakens as in DFT's layers of it, or of one with the same two or more atoms other than H, and steeply beyond the densest, which a small cell can make too sharp for a large ligand. Any other, and NH3, is raised by the layer's spreading pressure times its van der Waals footprint, and if it's volatile by at most its binding. Any attraction in DFT's layers is left out, unless single atoms gather into islands. A gas with a calculated vapour pressure counts as volatile above 1e-4 Pa, a sharp switch that can itself start or stop the growth. Only this cycle's own layers lend their curves, so another cycle on this face may crowd the same fragment differently. A molecule that may lie on top of the layer takes almost no room, so one that evaporates slowly can pile up past a layer. A metal complex's saddle is raised as its reactants are, and any other by the mean of its two sides. There are no hydrogen bonds between unlike species, so NH3 and H2O are hindered too much. In 5678 of our rev-vdW-DF2 calculations of a fragment or a saddle in a layer of another, made after this rule was chosen, the mean rise was 0.52 eV, and 0.80 eV by this rule, whose mean error was 0.50 eV (77% of the rises' mean size). 40% of those layers were of O, CO, Cl or F, and 75% on pure metals. A full layer can jam, since a step's products need their whole size in it, which can give a false lack of growth. Growth can be very sensitive to those sizes: making one residue 7% smaller cut one cycle's a hundredfold, and giving fragments that differ only in H their own sizes, in place of one, moved some onsets by over 200 K, in several functionals alike. The model also assumes that H crowds only H, that bare metal atoms crowd only each other, that a co-reactant's own O, N, halogen, Si, B, Al or Zn species crowd only each other (but for O beside a halide or oxide precursor), and that all the rest crowd each other. In DFT's layers those groups do crowd each other. The assumption stands in for a real layer's defects and for reactions on top of it, so the groups' amounts can add up to more than a real face holds. One further run has a single group. Where a layer was calculated in two cells, and its lone fragment binds more strongly in the wider one than in the narrower, that gain is left out, as is any smaller repulsion."}, "checks_against_measurements": ["This model missed our pass mark against published processes (70% of each outcome right, and temperatures within 50 K, better than guessing their median and 75% in order). So did an earlier version, whose cases guided its changes. It ran at its own doses, on flat faces, and is fitted to no case, but wasn't built blind to any. Growth counted, self-limited or not, at any temperature that the paper tried, unless one foreign solid stayed favoured. The figures are rev-vdW-DF2's. Its new cases are too few for a pass. Of 6 processes that grew the metal, it grew it in 3, but all of those are just old cases with one more dose. In 6 that grew an oxide or a nitride, it grew no metal, but nothing else either. For 7 precursors, its temperatures of decomposition were a mean 219 K from the published ones (42% of the absolute temperature; +162 K with its sign), or 120 K (23%; +40 K) if their carbon can become graphite, against 85 K for guessing their median. Many of the published ones are only upper bounds, and one is disputed. On the old cases, which are no test of the changes, it grew the metal in 19 of the 24 that did (RPBE in 4, and rev-vdW-DF2 in 2 if every adsorbate crowds every other), and wrongly in 3 of the 11 that didn't. It was off by 78 K (16%; +58 K) in 18 lowest reported temperatures of growth, against 47 K for guessing, and by 267 K (50%; +255 K) in 8 of decomposition, or 126 K (24%; +37 K) with graphite, against 86 K. Temperatures outside 50 to 650 °C count as those ends, and without graphite 9 of the 15 precursors didn't decompose below 650 °C. Most of the processes that grew the metal burn the ligands of Ru, Rh or Ir, and none confirms the model's growth from a chloride, or of a silicide or an aluminide.", "Against the tabulated enthalpies of 26 whole reactions of 12 precursors (halides, carbonyls and RuO₄), for each molecule of precursor, the mean absolute error was 1.57 eV (47% of the mean size) in rev-vdW-DF2, 1.59 (47%) in r²SCAN+rVV10, 1.94 (57%) in optB88-vdW and 1.76 (52%) in RPBE. Every one was too far uphill in every method, so the methods' spread doesn't show this error. VASP repeated three of them in all but RPBE, and was a further 0.05 to 0.36 eV uphill (2% to 13% of the error). In rev-vdW-DF2, 93 differences between them of over 0.3 eV (5.1 on average) were 15% off, and 95% had the right sign. So rev-vdW-DF2 missed our pass mark (0.5 eV and 15%). For 3 that burn two precursors' ligands, the mean absolute error was 5.53 eV (8.9% of the mean size) in rev-vdW-DF2, 4.46 (7.1%) in r²SCAN+rVV10, 5.67 (9.1%) in optB88-vdW and 4.88 (7.8%) in RPBE. So rev-vdW-DF2 missed our pass mark (the same).", "Against 15 barriers of small molecules on Ru, Rh, Ir and NiAl, derived from measurements (three are those of functionals that match molecular beams, one of them RPBE), the mean absolute error was 0.41 eV (46% of the mean size) in rev-vdW-DF2, 0.50 (55%) in r²SCAN+rVV10, 0.35 (39%) in optB88-vdW and 0.16 (18%) in RPBE. On average rev-vdW-DF2 put the 7 from the gas 0.56 eV (77%) too low, the 5 splittings on the surface 0.29 eV (31%) too low and the 3 recombinations 0.28 eV (22%) too high. In rev-vdW-DF2, 29 differences between them of over 0.2 eV (0.87 on average) were 58% off, and 86% had the right sign. So rev-vdW-DF2 missed our pass mark (0.2 eV and 25%, with differences under 50% off and 85% right in sign). RPBE met it. Trends between faces are barely tested. No measured case had a halogen, a precursor or a large ligand, or was on Mo or a silicide.", "Against 9 binding energies of H, O and small molecules on Ru, Rh and Ir, derived from measurements, the mean absolute error was 0.33 eV (29% of the mean size) in rev-vdW-DF2, 0.49 (43%) in r²SCAN+rVV10, 0.33 (29%) in optB88-vdW and 0.29 (25%) in RPBE. In rev-vdW-DF2, all of them were too strong. RPBE's error is mostly that of NH₃ and two alkanes, which it binds too weakly or not at all. In rev-vdW-DF2, 7 differences between them of over 0.2 eV (0.61 on average) were 25% off, and 100% had the right sign. So rev-vdW-DF2 missed our pass mark (0.2 eV and 25%, with differences under 50% off and 85% right in sign). Trends between faces are barely tested. No measured case had a halogen, a precursor or a large ligand, or was on Mo or a compound."], "this_network": {"fragments": 68, "steps": {"with a saddle": 103}, "layers": 15}, "how_steps_are_given": "Each functional's list is the reaction energy and the barrier (electronic, in eV), and log10 of the rate constant per second at 200, 300 and 400 °C. All are for the bare face, and count from reactants that lie apart, so crowding changes them. A rate is the constant times each reactant's coverage, and a landing's is for one site at its dose's pressure. The bonds and the prefactor are rev-vdW-DF2's, and the prefactor goes with the electronic barrier at 300 °C. The lists of fastest steps rank only scissions, chosen transfers and desorption, and not additions or most other reverse steps, which may be faster.", "cycle": {"simulation": "rev-vdW-DF2's at 400 °C", "outcome": "the cycles deposit an excess of the co-reactant's metal, with solid AlN favoured; the co-reactant by itself, from the clean face, goes on depositing its own metal", "route": "A closed route for one unit of film, which doesn't run at any useful rate. It's pieced together from the commonest steps in any of that simulation's cycles, with a preference for taking up a co-reactant and for ordinary by-products.", "net": {"reaction": "3 Al(CH3CH(CH2)CH3)3(g) + Sc(N(CH3)2)3(g) → Al3Sc(s) + 9/2 CH3CH(CH3)CH3(g) + 9/2 CH3C(CH2)CH3(g) + 3 CH3NCH2(g) + 3/2 H2(g)", "electronic energy, and free energy at 200, 300 and 400 °C with each gas at 1 bar, in eV": {"rev-vdW-DF2": [2.56, -4.7, -6.06, -7.41], "r²SCAN+rVV10": [3.01, -4.24, -5.6, -6.95], "optB88-vdW": [3.19, -4.07, -5.43, -6.78], "RPBE": [0.52, -6.73, -8.1, -9.44]}, "agreement": "The functionals agree on the sign at 300 °C, where they differ by up to 2.67 eV, or 42% of its mean size.", "by_other_methods": {"about": "Enthalpy at 298 K, partly from measurement. The gases and the solid's free atoms are in each method, in Gaussians, with rev-vdW-DF2's vibrations. The atoms condense by their elements' measured enthalpies of sublimation (CRC Handbook, 2000), and a compound forms from its elements in rev-vdW-DF2. It has no spin–orbit coupling, whose lowering of a heavy atom would put deposition further downhill. No rate or simulation uses it. Against the tabulated enthalpies of 12 reductions of gaseous halides and oxides by H₂, the mean absolute error was 0.46 eV (20% of the mean size) in ωB97M-V, 0.55 (23%) in ωB97M(2) and 0.35 (15%) in CCSD(T). So ωB97M-V missed our pass mark (0.5 eV and 15%). On the 26 reactions by which the slabs' methods were checked, the mean absolute error was 0.72 eV (21% of the mean size) in ωB97M-V, 0.85 (25%) in ωB97M(2) and 0.32 (9.4%) in CCSD(T). On the 3 that burn ligands, the mean absolute error was 1.68 eV (2.7% of the mean size) in ωB97M-V, 1.68 (2.7%) in ωB97M(2) and 0.32 (2.1%) in CCSD(T) (on the 1 that gave a value). No scored case had Rh or Ir.", "enthalpy_at_25_°C_eV": {"CCSD(T)": 2.38, "ωB97M-V": 2.61, "ωB97M(2)": 2.47}}}, "doses": [{"dose": "Sc(N(CH3)2)3", "sum": "Sc(N(CH3)2)3(g) + 3 Al* → Al3Sc(s) + 3 CH3NCH2(g) + 3/2 H2(g)", "steps": [{"step": "Sc(N(CH3)2)3(g) → Sc(N(CH3)2)3*", "rev-vdW-DF2": [-2.76, 0.0, -2.1, 0.1, 1.5], "r²SCAN+rVV10": [-2.94, 0.0, -3.2, -0.9, 0.7], "optB88-vdW": [-2.93, 0.0, -3.0, -0.7, 0.9], "RPBE": [-0.75, 0.0, 3.2, 2.7, 1.9]}, {"step": "Sc(N(CH3)2)3* → Sc(CH3NCH2)(N(CH3)2)2* + H*", "rev-vdW-DF2": [-0.02, 0.75, 6.7, 7.8, 8.6], "r²SCAN+rVV10": [-0.12, 0.79, 6.2, 7.4, 8.3], "optB88-vdW": [0.06, 0.81, 6.0, 7.3, 8.1], "RPBE": [0.18, 0.91, 5.0, 6.4, 7.4], "bonds_at_the_saddle": "C–H 1.75 Å", "log10_prefactor": 14.4}, {"step": "Sc(CH3NCH2)(N(CH3)2)2* → Sc(N(CH3)2)2* + CH3NCH2*", "rev-vdW-DF2": [-0.26, 0.42, 8.5, 9.3, 9.9], "r²SCAN+rVV10": [-0.31, 0.44, 8.3, 9.1, 9.7], "optB88-vdW": [-0.23, 0.44, 8.4, 9.2, 9.8], "RPBE": [-0.18, 0.24, 10.4, 10.9, 11.2], "bonds_at_the_saddle": "Sc–N 3.30 Å", "log10_prefactor": 13.0}, {"step": "Sc(N(CH3)2)2* → Sc(CH3NCH2)(N(CH3)2)* + H*", "rev-vdW-DF2": [-0.03, 0.82, 5.8, 7.1, 8.0], "r²SCAN+rVV10": [-0.05, 0.89, 5.1, 6.5, 7.5], "optB88-vdW": [-0.02, 0.86, 5.4, 6.7, 7.7], "RPBE": [0.16, 0.94, 4.5, 6.0, 7.1], "bonds_at_the_saddle": "C–H 1.78 Å", "log10_prefactor": 14.3}, {"step": "Sc(CH3NCH2)(N(CH3)2)* → Sc(N(CH3)2)* + CH3NCH2*", "rev-vdW-DF2": [0.2, 1.0, 1.9, 3.8, 5.1], "r²SCAN+rVV10": [0.15, 1.1, 0.8, 2.9, 4.3], "optB88-vdW": [0.24, 1.0, 1.9, 3.8, 5.1], "RPBE": [0.24, 1.03, 1.6, 3.6, 4.9], "bonds_at_the_saddle": "Sc–C 2.81 Å", "log10_prefactor": 12.6}, {"step": "Sc(N(CH3)2)* → Sc(CH3NCH2)* + H*", "rev-vdW-DF2": [0.01, 0.9, 4.7, 6.2, 7.2], "r²SCAN+rVV10": [0.04, 1.02, 3.5, 5.2, 6.4], "optB88-vdW": [0.01, 0.91, 4.6, 6.1, 7.1], "RPBE": [0.17, 0.99, 3.8, 5.4, 6.6], "bonds_at_the_saddle": "C–H 1.86 Å", "log10_prefactor": 14.1}, {"step": "Sc(CH3NCH2)* → Sc* + CH3NCH2*", "rev-vdW-DF2": [0.44, 0.98, 2.2, 4.0, 5.3], "r²SCAN+rVV10": [0.44, 1.04, 1.6, 3.5, 4.8], "optB88-vdW": [0.45, 0.96, 2.4, 4.2, 5.4], "RPBE": [0.53, 1.08, 1.2, 3.1, 4.5], "bonds_at_the_saddle": "Sc–N 2.21 Å", "log10_prefactor": 12.6}, {"step": "CH3NCH2* → CH3NCH2(g)", "times": "3", "rev-vdW-DF2": [2.03, 2.03, -3.4, 0.2, 2.8], "r²SCAN+rVV10": [2.21, 2.21, -5.3, -1.3, 1.4], "optB88-vdW": [2.06, 2.06, -3.7, 0.0, 2.6], "RPBE": [1.06, 1.06, 6.9, 8.8, 10.0], "log10_prefactor": 18.1}, {"step": "2 H* → H2*", "times": "3/2", "note": "Its top is the highest of several saddles.", "rev-vdW-DF2": [0.59, 1.05, 2.3, 4.3, 5.6], "r²SCAN+rVV10": [0.71, 1.14, 1.3, 3.5, 4.9], "optB88-vdW": [0.6, 1.1, 1.8, 3.8, 5.2], "RPBE": [0.52, 1.03, 2.5, 4.4, 5.8], "bonds_at_the_saddle": "H–H 1.01 Å", "log10_prefactor": 13.5}, {"step": "H2* → H2(g)", "times": "3/2", "rev-vdW-DF2": [0.28, 0.28, 11.8, 12.1, 12.3], "r²SCAN+rVV10": [0.3, 0.3, 11.5, 11.9, 12.2], "optB88-vdW": [0.27, 0.27, 11.9, 12.2, 12.4], "RPBE": [0.09, 0.09, 13.0, 13.1, 13.1], "log10_prefactor": 14.6}, {"step": "Sc* → Sc(s)", "reaction_energy_eV": {"rev-vdW-DF2": -0.43, "r²SCAN+rVV10": -0.4, "optB88-vdW": -0.45, "RPBE": -0.41}}, {"step": "1/3 Sc(s) + Al* → 1/3 Al3Sc(s)", "times": "3", "reaction_energy_eV": {"rev-vdW-DF2": -0.69, "r²SCAN+rVV10": -0.7, "optB88-vdW": -0.63, "RPBE": -0.69}}]}, {"dose": "Al(CH3CH(CH2)CH3)3", "sum": "3 Al(CH3CH(CH2)CH3)3(g) → 3 Al* + 9/2 CH3CH(CH3)CH3(g) + 9/2 CH3C(CH2)CH3(g)", "steps": [{"step": "Al(CH3CH(CH2)CH3)3(g) → Al(CH3CH(CH2)CH3)3*", "times": "3", "rev-vdW-DF2": [-1.57, 0.0, 4.8, 4.7, 4.7], "r²SCAN+rVV10": [-1.59, 0.0, 4.8, 4.7, 4.7], "optB88-vdW": [-1.68, 0.0, 4.8, 4.7, 4.7], "RPBE": [0.37, 0.37, -5.5, -4.7, -4.1]}, {"step": "Al(CH3CH(CH2)CH3)3* → Al(CH3CH(CH2)CH3)2* + CH3CH(CH2)CH3*", "times": "3", "rev-vdW-DF2": [-0.43, 0.26, 8.9, 9.4, 9.7], "r²SCAN+rVV10": [-0.48, 0.24, 9.1, 9.5, 9.8], "optB88-vdW": [-0.35, 0.3, 8.5, 9.0, 9.4], "RPBE": [-0.51, 0.31, 8.3, 8.9, 9.3], "bonds_at_the_saddle": "Al–C 2.71 Å", "log10_prefactor": 11.6}, {"step": "Al(CH3CH(CH2)CH3)2* → Al(CH3CH(CH2)CH3)* + CH3CH(CH2)CH3*", "times": "3", "rev-vdW-DF2": [0.1, 0.84, 4.5, 6.0, 7.0], "r²SCAN+rVV10": [0.0, 0.83, 4.5, 6.0, 7.1], "optB88-vdW": [0.16, 0.83, 4.6, 6.1, 7.1], "RPBE": [0.14, 0.84, 4.5, 6.0, 7.1], "bonds_at_the_saddle": "Al–C 3.18 Å", "log10_prefactor": 13.3}, {"step": "Al(CH3CH(CH2)CH3)* → Al* + CH3CH(CH2)CH3*", "times": "3", "rev-vdW-DF2": [0.27, 1.19, 0.8, 3.0, 4.5], "r²SCAN+rVV10": [0.3, 1.37, -1.0, 1.4, 3.2], "optB88-vdW": [0.32, 1.19, 0.8, 2.9, 4.5], "RPBE": [0.59, 1.35, -0.8, 1.6, 3.3], "bonds_at_the_saddle": "Al–C 3.03 Å", "log10_prefactor": 13.4}, {"step": "CH3CH(CH2)CH3* → CH3C(CH2)CH3* + H*", "times": "9/2", "rev-vdW-DF2": [0.19, 0.65, 7.8, 8.8, 9.5], "r²SCAN+rVV10": [0.21, 0.73, 7.0, 8.1, 8.9], "optB88-vdW": [0.13, 0.65, 7.8, 8.8, 9.5], "RPBE": [0.06, 0.7, 7.3, 8.4, 9.1], "bonds_at_the_saddle": "C–H 1.53 Å", "log10_prefactor": 14.5}, {"step": "CH3CH(CH2)CH3* + H* → CH3CH(CH3)CH3*", "times": "9/2", "rev-vdW-DF2": [-0.15, 1.15, 1.5, 3.6, 5.1], "r²SCAN+rVV10": [-0.09, 1.27, 0.2, 2.5, 4.2], "optB88-vdW": [-0.2, 1.18, 1.2, 3.4, 4.9], "RPBE": [-0.56, 1.09, 2.1, 4.1, 5.5], "bonds_at_the_saddle": "C–H 1.66 Å", "log10_prefactor": 13.7}, {"step": "CH3CH(CH3)CH3* → CH3CH(CH3)CH3(g)", "times": "9/2", "rev-vdW-DF2": [0.44, 0.44, 11.0, 11.7, 12.1], "r²SCAN+rVV10": [0.43, 0.43, 11.1, 11.7, 12.1], "optB88-vdW": [0.52, 0.52, 10.1, 10.9, 11.5], "RPBE": [-0.16, 0.0, 13.0, 13.1, 13.1], "log10_prefactor": 15.5}, {"step": "CH3C(CH2)CH3* → CH3C(CH2)CH3(g)", "times": "9/2", "rev-vdW-DF2": [0.63, 0.63, 9.8, 10.8, 11.5], "r²SCAN+rVV10": [0.67, 0.67, 9.4, 10.5, 11.2], "optB88-vdW": [0.69, 0.69, 9.2, 10.3, 11.1], "RPBE": [-0.06, 0.0, 13.0, 13.1, 13.1], "log10_prefactor": 16.4}]}]}, "competing_reactions": {"fastest_steps_of_each_reactant_and_ligand": {"Sc(N(CH3)2)3*": [{"step": "Sc(N(CH3)2)3* → Sc(CH3NCH2)(N(CH3)2)2* + H*", "values": "as above"}, {"step": "Sc(N(CH3)2)3* → Sc(N(CH3)2)2* + N(CH3)2*", "rev-vdW-DF2": [0.18, 0.74, 6.0, 7.3, 8.3], "r²SCAN+rVV10": [0.12, 0.74, 6.0, 7.3, 8.3], "optB88-vdW": [0.27, 0.82, 5.2, 6.6, 7.7], "RPBE": [0.24, 0.48, 8.8, 9.6, 10.2], "bonds_at_the_saddle": "Sc–N 3.93 Å", "log10_prefactor": 13.8}, {"step": "Sc(N(CH3)2)3* + H* → Sc(N(CH3)2)2* + HN(CH3)2*", "note": "Its top is the highest of several saddles.", "rev-vdW-DF2": [0.24, 1.01, 3.2, 5.1, 6.4], "r²SCAN+rVV10": [0.19, 1.06, 2.7, 4.6, 6.0], "optB88-vdW": [0.39, 1.1, 2.2, 4.3, 5.7], "RPBE": [0.05, 0.94, 4.0, 5.7, 7.0], "bonds_at_the_saddle": "Sc–N 2.13 Å, N–H 1.54 Å", "log10_prefactor": 14.0}, {"step": "Sc(N(CH3)2)3* → Sc(N(CH3)2)3(g)", "rev-vdW-DF2": [2.76, 2.76, -8.5, -3.6, -0.1], "r²SCAN+rVV10": [2.94, 2.94, -10.4, -5.2, -1.5], "optB88-vdW": [2.93, 2.93, -10.4, -5.1, -1.4], "RPBE": [0.75, 0.75, 12.9, 13.1, 13.1], "log10_prefactor": 20.7}], "Al(CH3CH(CH2)CH3)3*": [{"step": "Al(CH3CH(CH2)CH3)3* → Al(CH3CH(CH2)CH3)2* + CH3CH(CH2)CH3*", "values": "as above"}, {"step": "Al(CH3CH(CH2)CH3)3* → Al(CH3CH(CH2)CH3)3(g)", "rev-vdW-DF2": [1.57, 1.57, 2.6, 5.4, 7.4], "r²SCAN+rVV10": [1.59, 1.59, 2.4, 5.2, 7.2], "optB88-vdW": [1.68, 1.68, 1.4, 4.4, 6.5], "RPBE": [-0.37, 0.0, 13.0, 13.1, 13.1], "log10_prefactor": 19.2}], "N(CH3)2*": [{"step": "N(CH3)2* → CH3NCH2* + H*", "rev-vdW-DF2": [-0.46, 0.77, 6.2, 7.4, 8.2], "r²SCAN+rVV10": [-0.55, 0.83, 5.5, 6.8, 7.7], "optB88-vdW": [-0.45, 0.81, 5.7, 7.0, 7.8], "RPBE": [-0.24, 0.92, 4.6, 6.0, 7.0], "bonds_at_the_saddle": "C–H 1.75 Å", "log10_prefactor": 14.1}], "CH3CH(CH2)CH3*": [{"step": "CH3CH(CH2)CH3* → CH3C(CH2)CH3* + H*", "values": "as above"}]}, "the_precursor_alone": {"about": "One dose and purge of the precursor on the clean face at 400 °C, in rev-vdW-DF2's simulation.", "gases_given_off_less_taken_up_per_nm2": {"H2(g)": 14, "[Sc(N(CH3)2)3]2(g)": -0.7, "Sc(N(CH3)2)3(g)": -0.15, "C2H4(g)": 0.054, "C2H2(g)": 0.029, "HCN(g)": 0.025, "CH3NCH2(g)": 0.014}, "left_on_each_nm2": {"N*": 4.6, "C2*": 4.2, "C*": 0.7, "Al*": 0.072}, "one_of_its_routes": "4 Al3Sc(s) + [Sc(N(CH3)2)3]2(g) → 6 ScAl2(s) + 18 H2(g) + 6 C2* + 6 N*", "steps": [{"step": "[Sc(N(CH3)2)3]2(g) → 2 Sc(N(CH3)2)3*", "rev-vdW-DF2": [-3.09, 0.0, 3.6, 3.6, 3.6], "r²SCAN+rVV10": [-3.24, 0.0, 3.6, 3.6, 3.6], "optB88-vdW": [-3.27, 0.0, 3.6, 3.6, 3.6], "RPBE": [-0.07, 0.0, -6.4, -7.7, -9.3]}, {"step": "Sc(N(CH3)2)3* → Sc(CH3NCH2)(N(CH3)2)2* + H*", "times": "2", "values": "as above"}, {"step": "Sc(CH3NCH2)(N(CH3)2)2* → Sc(N(CH3)2)2* + CH3NCH2*", "times": "2", "values": "as above"}, {"step": "Sc(N(CH3)2)2* → Sc(CH3NCH2)(N(CH3)2)* + H*", "times": "2", "values": "as above"}, {"step": "Sc(CH3NCH2)(N(CH3)2)* → Sc(N(CH3)2)* + CH3NCH2*", "times": "2", "values": "as above"}, {"step": "Sc(N(CH3)2)* → Sc(CH3NCH2)* + H*", "times": "2", "values": "as above"}, {"step": "Sc(CH3NCH2)* → Sc* + CH3NCH2*", "times": "2", "values": "as above"}, {"step": "CH3NCH2* → CH3NCH* + H*", "times": "6", "rev-vdW-DF2": [0.09, 0.61, 7.7, 8.7, 9.3], "r²SCAN+rVV10": [0.1, 0.67, 7.1, 8.2, 8.9], "optB88-vdW": [0.07, 0.63, 7.5, 8.5, 9.2], "RPBE": [0.13, 0.65, 7.3, 8.3, 9.0], "bonds_at_the_saddle": "C–H 1.62 Å", "log10_prefactor": 14.1}, {"step": "CH3NCH* → CH3N* + CH*", "times": "6", "rev-vdW-DF2": [-0.6, 0.8, 5.4, 6.7, 7.7], "r²SCAN+rVV10": [-0.79, 0.77, 5.6, 6.9, 7.9], "optB88-vdW": [-0.72, 0.73, 6.0, 7.3, 8.2], "RPBE": [-0.42, 0.94, 3.8, 5.5, 6.6], "bonds_at_the_saddle": "C–N 2.02 Å", "log10_prefactor": 13.7}, {"step": "CH3N* → CH2N* + H*", "times": "6", "rev-vdW-DF2": [0.66, 0.95, 4.4, 5.9, 7.0], "r²SCAN+rVV10": [0.74, 1.02, 3.7, 5.3, 6.4], "optB88-vdW": [0.65, 0.98, 4.1, 5.6, 6.7], "RPBE": [0.72, 1.02, 3.6, 5.3, 6.4], "bonds_at_the_saddle": "C–H 1.79 Å", "log10_prefactor": 14.2}, {"step": "CH2N* → HCN* + H*", "times": "6", "rev-vdW-DF2": [0.25, 1.0, 3.6, 5.1, 6.3], "r²SCAN+rVV10": [0.11, 1.0, 3.5, 5.1, 6.2], "optB88-vdW": [0.2, 1.02, 3.3, 4.9, 6.1], "RPBE": [0.44, 1.08, 2.7, 4.5, 5.7], "bonds_at_the_saddle": "C–H 1.59 Å", "log10_prefactor": 13.9}, {"step": "HCN* → CH* + N*", "times": "6", "rev-vdW-DF2": [-0.53, 0.59, 7.3, 8.4, 9.1], "r²SCAN+rVV10": [-0.58, 0.62, 7.1, 8.2, 9.0], "optB88-vdW": [-0.65, 0.53, 8.0, 9.0, 9.6], "RPBE": [-0.47, 0.72, 6.0, 7.3, 8.2], "bonds_at_the_saddle": "C–N 2.14 Å", "log10_prefactor": 13.6}, {"step": "2 CH* → C2H2*", "times": "6", "rev-vdW-DF2": [-0.45, 0.61, 6.1, 7.3, 8.1], "r²SCAN+rVV10": [-0.24, 0.81, 3.9, 5.5, 6.5], "optB88-vdW": [-0.34, 0.67, 5.4, 6.7, 7.6], "RPBE": [-0.64, 0.54, 6.8, 7.9, 8.6], "bonds_at_the_saddle": "C–C 2.39 Å", "log10_prefactor": 12.6}, {"step": "C2H2* → CHC* + H*", "times": "6", "rev-vdW-DF2": [0.38, 1.45, -0.4, 2.0, 3.7], "r²SCAN+rVV10": [0.25, 1.52, -1.2, 1.4, 3.2], "optB88-vdW": [0.35, 1.47, -0.7, 1.8, 3.5], "RPBE": [0.59, 1.52, -1.3, 1.3, 3.1], "bonds_at_the_saddle": "C–H 1.57 Å", "log10_prefactor": 14.7}, {"step": "CHC* → C2* + H*", "times": "6", "rev-vdW-DF2": [-0.21, 0.88, 5.0, 6.4, 7.5], "r²SCAN+rVV10": [-0.19, 1.01, 3.7, 5.4, 6.5], "optB88-vdW": [-0.26, 0.89, 4.9, 6.4, 7.4], "RPBE": [-0.07, 0.99, 3.9, 5.5, 6.7], "bonds_at_the_saddle": "C–H 1.58 Å", "log10_prefactor": 14.2}, {"step": "2 H* → H2*", "times": "18", "values": "as above"}, {"step": "H2* → H2(g)", "times": "18", "values": "as above"}, {"step": "Sc* → Sc(s)", "times": "2", "values": "as above"}, {"step": "Al3Sc(s) → ScAl2(s) + Al*", "times": "4", "reaction_energy_eV": {"rev-vdW-DF2": 0.48, "r²SCAN+rVV10": 0.39, "optB88-vdW": 0.41, "RPBE": 0.42}}, {"step": "1/2 Sc(s) + Al* → 1/2 ScAl2(s)", "times": "4", "reaction_energy_eV": {"rev-vdW-DF2": -0.8, "r²SCAN+rVV10": -0.86, "optB88-vdW": -0.74, "RPBE": -0.82}}]}, "by_thermodynamics": {"about": "Each reactant's most favourable overall reaction by itself or with the film, whatever its rate, among the calculated solids and this network's gases, by rev-vdW-DF2's free energy at 300 °C.", "Sc(N(CH3)2)3": {"reaction": "16/3 Al3Sc(s) + [Sc(N(CH3)2)3]2(g) → 4 Al4C3(s) + 4/3 ScH2(s) + 6 ScN(s) + 50/3 H2(g)", "electronic energy, and free energy at 200, 300 and 400 °C with each gas at 1 bar, in eV": {"rev-vdW-DF2": [-13.16, -24.7, -26.25, -27.86], "r²SCAN+rVV10": [-14.55, -26.09, -27.64, -29.25], "optB88-vdW": [-15.9, -27.44, -28.99, -30.6], "RPBE": [-5.97, -17.51, -19.07, -20.67]}, "agreement": "The functionals agree on the sign at 300 °C, where they differ by up to 9.92 eV, or 39% of its mean size."}, "Al(CH3CH(CH2)CH3)3": {"reaction": "5 Al3Sc(s) + Al(CH3CH(CH2)CH3)3(g) → 4 Al4C3(s) + 5 ScH2(s) + 17/2 H2(g)", "electronic energy, and free energy at 200, 300 and 400 °C with each gas at 1 bar, in eV": {"rev-vdW-DF2": [-2.2, -8.11, -8.73, -9.39], "r²SCAN+rVV10": [-3.0, -8.91, -9.53, -10.18], "optB88-vdW": [-4.45, -10.36, -10.99, -11.64], "RPBE": [3.6, -2.31, -2.93, -3.59]}, "agreement": "The functionals agree on the sign at 300 °C, where they differ by up to 8.06 eV, or 100% of its mean size."}}, "decomposition_in_the_gas": {"method": "Single points in Gaussian bases in our DFT code, on PBE0-D3(BJ) structures, for the single steps that a search with the learned potential OrbMol-v2 found likeliest. Saddles have transition-state theory's rates, and bonds that break without one a ceiling, from rejoining at every collision. The rates are for 10 Pa of the vapour in 100 Pa of N2, and are forward ones alone, so less is lost where the products rejoin. Surfaces, chains and routes of several steps aren't counted, and can be far faster. Against 5 measured rates of silanes' and aluminium alkyls' eliminations at high pressure, the rates were off by a mean factor of 18.1 in ωB97M-V, 19.8 in PBE0-D3(BJ) and 86.0 in r²SCAN-D4. As free-energy barriers, in ωB97M-V, 8 differences between them of over 0.2 eV (0.68 on average) were 29% off, and 100% had the right sign. So ωB97M-V missed our pass mark (tenfold, with differences under 50% off and 85% right in sign). No transition metal's rate was checked, nor the slowing at low pressure. These rates aren't in the simulation.", "Sc(N(CH3)2)3": {"fastest_at_400_°C": "Sc(N(CH3)2)3 → ScH(N(CH3)2)2 + CH3NCH2", "doubts": ["These are the rates of the route through single Sc(N(CH3)2)3 alone, and neither the vapour's rate nor a ceiling on it: at 300 °C it's mostly oligomers, which may decompose far faster by themselves."], "log10 of the calculated channels' forward rate per second at 200, 300 and 400 °C": {"ωB97M-V": [-8.9, -2.8, 1.4], "PBE0-D3(BJ)": [-10.2, -3.9, 0.6], "r²SCAN-D4": [-9.3, -3.1, 1.2], "ωB97M(2)": [-10.0, -3.7, 0.7], "CCSD(T)": [-9.9, -3.6, 0.8]}, "notes_on_the_results": {"doubts": ["The splitting of Sc2(N(CH3)2)6 isn't counted as decomposition. In ωB97M-V, under 0.1% of the formula units in 10 Pa are single Sc(N(CH3)2)3 at 100 °C, and under 0.1% at 400 °C. The total lacks their reactions with each other, and the oligomers' own channels."]}}, "Al(CH3CH(CH2)CH3)3": {"fastest_at_400_°C": "Al(CH3CH(CH2)CH3)3 → AlH(CH3CH(CH2)CH3)2 + CH3C(CH2)CH3", "doubts": ["Some of these results are doubtful; see the notes after them."], "log10 of the calculated channels' forward rate per second at 200, 300 and 400 °C": {"ωB97M-V": [1.4, 3.6, 5.1], "PBE0-D3(BJ)": [2.2, 4.3, 5.7], "r²SCAN-D4": [3.6, 5.4, 6.4], "ωB97M(2)": [1.1, 3.3, 4.9], "CCSD(T)": [1.1, 3.3, 4.9]}, "notes_on_the_results": {"doubts": ["This molecule is one of the check's. At 140 °C and high pressure, ωB97M-V's rate for single molecules is 280 times too fast."]}}}}, "simulated_growth": {"about": "Simulated every 25 °C. Growth is the metal's atoms a nm² in the last cycle, and counts from 0.15. It's unlimited, as in chemical vapour deposition, if it's over 30 or if a dose of the precursor by itself still deposits over a quarter as much after 200 to 1,900 s of it, on the shared steps, which lack any traps or routes that this cycle's add. That deposit may then still be changing, by tenfold or more. What one reactant deposits otherwise is named at about that share, and etching is a net loss of the metal. Such rates assume an endless supply of gas. Self-limited growth needn't be saturated, since the cycle may clear the residues that stop a reactant by itself. A window is where growth is self-limited, the metal's share of the deposit is within 9 at.% of the film's, the precursor doesn't go on depositing with its residues, and no foreign solid is named. One is named only if it's favoured at the end of every dose (in unlimited growth, of the precursor's), among the elements and the incomplete set of compounds, nearly all binary, that were calculated. The face also has to hold over one atom a nm² of each of its foreign elements, even if only in whole ligands, so a solid may be favoured within a window too. Of several, the one that gains most for each of its atoms is named, though another may be more stable. Where the cycles swing, and no solid passes that test in all of them, one that passes it in over half of them is named. All four functionals put every checked deposition from a halide, a carbonyl or RuO4 too far uphill, by about half of its enthalpy's mean size, so a lack of growth, or etching, may be false even where they agree.", "doubt": "Any metal from the precursor by itself grows at this compound face's rates, though it would soon cover the face, so such growth may be false. The precursor's carbon has no sink in the model's main runs, so any that stays shuts the face, and limits the growth by assumption. A lack of deposition by the precursor alone, or a window's upper end, is therefore no sign that it's stable. In the other limit, if its carbon can also become graphite with no barrier, which may be too easy, the precursor alone first goes on depositing at 550 °C in rev-vdW-DF2. Only bare C atoms and chains become graphite, so any other fragments can jam the face, and delay that by over 100 K. Near or below the simulated amounts of N*, DFT's layers rebuild the face or react, so their saturation is unsure, and a real face may go on reacting.", "rev-vdW-DF2": {"outcomes": {"50 to 75 °C": "no growth of Al3Sc, with solid ScN favoured", "100 °C": "no growth of Al3Sc, with solid AlN favoured; the co-reactant by itself, from the clean face, goes on depositing its own metal", "125 to 475 °C": "the cycles deposit an excess of the co-reactant's metal, with solid AlN favoured; the co-reactant by itself, from the clean face, goes on depositing its own metal", "500 to 650 °C": "the cycles deposit an excess of the co-reactant's metal, with solid C favoured; the co-reactant by itself, from the clean face, goes on depositing its own metal"}, "°C": [100, 150, 200, 250, 300, 350, 400], "Sc in a cycle": [0, 0, 0.0053, 0.01, 0, 0.0087, 0.012], "Al in a cycle": [0.18, 8.8, 190, 3000, 28000, 160000, 500000], "Sc from the precursor alone, with no sink for its carbon": [0, 0, 0, 0, 0, 0, 0], "Sc from the precursor alone, if its residues can form solids, and its carbon graphite, with no barrier": [0, 0.019, 0, 0.0078, 0, 0, 0], "atoms from Al(CH3CH(CH2)CH3)3 alone, in one dose after a long exposure of the clean face": [0.16, 9.4, 210, 3100, 28000, 170000, 600000], "still_changing_in_the_last_cycle": "100 and 400 °C", "C left in broken ligands by its first dose": [6.0, 8.7, 9.0, 9.2, 9.2, 9.1, 9.1], "at_100_°C_where_the_cycles_give_no_growth": {"left_on_each_nm2": {"Al*": 14, "CH3N*": 4.0, "Al(CH3CH(CH2)CH3)*": 3.0, "CH2*": 1.9}, "most_limiting_step": "The face is still slowly filling with C and N, of which the doses remove less than they bring."}}, "r²SCAN+rVV10": {"outcomes": {"50 to 125 °C": "no growth of Al3Sc, with solid ScN favoured", "150 °C": "no growth of Al3Sc, with solid AlN favoured", "175 °C": "no growth of Al3Sc, with solid AlN favoured; the co-reactant by itself, from the clean face, goes on depositing its own metal", "200 to 500 °C": "the cycles deposit an excess of the co-reactant's metal, with solid AlN favoured; the co-reactant by itself, from the clean face, goes on depositing its own metal", "525 to 650 °C": "the cycles deposit an excess of the co-reactant's metal, with solid C favoured; the co-reactant by itself, from the clean face, goes on depositing its own metal"}, "°C": [100, 150, 200, 250, 300, 350, 400], "Sc in a cycle": [0, 0, 0, 0, 0, 0, 0], "Al in a cycle": [0, 0, 4.0, 66, 810, 6600, 38000], "Sc from the precursor alone, with no sink for its carbon": [0.011, 0, 0, 0, 0, 0, 0], "Sc from the precursor alone, if its residues can form solids, and its carbon graphite, with no barrier": [0.011, 0, 0.022, 0, 0.022, 0, 0], "atoms from Al(CH3CH(CH2)CH3)3 alone, in one dose after a long exposure of the clean face": [0, 0.098, 4.1, 66, 820, 6900, 41000], "C left in broken ligands by its first dose": [5.8, 7.6, 8.5, 8.8, 9.0, 8.9, 8.8], "at_175_°C_where_the_cycles_give_no_growth": {"left_on_each_nm2": {"Al*": 14, "N*": 4.6, "C2*": 3.3, "Al(CH3CH(CH2)CH3)*": 3.0}, "most_limiting_step": "The face is still slowly filling with C and N, of which the doses remove less than they bring."}}, "optB88-vdW": {"outcomes": {"50 to 75 °C": "no growth of Al3Sc, with solid ScN favoured", "100 °C": "no growth of Al3Sc, with solid AlN favoured; the co-reactant by itself, from the clean face, goes on depositing its own metal", "125 to 550 °C": "the cycles deposit an excess of the co-reactant's metal, with solid AlN favoured; the co-reactant by itself, from the clean face, goes on depositing its own metal", "575 to 650 °C": "the cycles deposit an excess of the co-reactant's metal, with solid C favoured; the co-reactant by itself, from the clean face, goes on depositing its own metal"}, "°C": [100, 150, 200, 250, 300, 350, 400], "Sc in a cycle": [0, 0, 0, 0.0084, 0, 0, 0.0053], "Al in a cycle": [0, 7.1, 160, 1700, 5400, 17000, 43000], "Sc from the precursor alone, with no sink for its carbon": [0, 0, 0, 0, 0, 0, 0], "Sc from the precursor alone, if its residues can form solids, and its carbon graphite, with no barrier": [0, 0.017, 0, 0.014, 0, 0, 0], "atoms from Al(CH3CH(CH2)CH3)3 alone, in one dose after a long exposure of the clean face": [0.15, 9.1, 200, 2900, 26000, 170000, 660000], "still_changing_in_the_last_cycle": "250 to 325 and 375 to 500 °C", "C left in broken ligands by its first dose": [5.9, 8.6, 8.9, 9.2, 9.2, 9.1, 9.1], "at_100_°C_where_the_cycles_give_no_growth": {"left_on_each_nm2": {"Al*": 14, "CH3N*": 4.2, "Al(CH3CH(CH2)CH3)*": 3.0, "CH2*": 1.9}}}, "RPBE": {"outcomes": {"50 to 125 °C": "no growth of Al3Sc", "150 °C": "no growth of Al3Sc, with solid ScH2 favoured", "175 °C": "no growth of Al3Sc", "200 to 650 °C": "no growth of Al3Sc; the precursor by itself deposits more if its residues can form Sc2C"}, "°C": [100, 150, 200, 250, 300, 350, 400], "Sc in a cycle": [0, 0.029, 0, 0.019, 0.023, 0.02, 0], "Al in a cycle": [0, 0, 0, 0, 0, 0, 0], "Sc from the precursor alone, with no sink for its carbon": [0.013, 0.019, 0.015, 0, 0.02, 0.015, 0.015], "the same if its residues can form solids": [0.013, 0.019, 0.64, 3.5, 5.1, 4.1, 3.2], "Sc from the precursor alone, if its residues can form solids, and its carbon graphite, with no barrier": [0.013, 0.019, 0.68, 3.5, 5.2, 4.1, 3.2], "still_changing_in_the_last_cycle": "175, 425, 550 and 650 °C", "earlier_cycles_that_did_grow_where_the_last_doesn't,_if_ten_or_more": {"200 °C": 38, "225 °C": 17, "275 °C": 12, "300 °C": 12, "325 °C": 13, "350 °C": 13}, "C left in broken ligands by its first dose": [0.011, 0.042, 0.079, 0.098, 0.15, 0.13, 0.15], "at_400_°C_where_the_cycles_give_no_growth": {"left_on_each_nm2": {"Sc*": 4.6, "C*": 0.9, "N*": 0.12}, "most_limiting_step": "Sc(N(CH3)2)3* → Sc(N(CH3)2)2* + N(CH3)2*, in the dose and purge of Sc(N(CH3)2)3. Its barrier on the bare face is 0.48 eV. Made ten times faster both ways, it raises the growth a few cycles later from 0.0019 to 0.04, the most of 19 tried that pile up no residue. Over the last 20 of 200 more cycles the mean growth is 0.14 with that haste, and 0.01 without."}}, "rev-vdW-DF2, if every adsorbate crowds every other": {"50 °C": "no growth of Al3Sc, with solid Al4C3 favoured", "75 to 100 °C": "no growth of Al3Sc, with solid ScN favoured", "125 to 200 °C": "no growth of Al3Sc, with solid ScN favoured; the co-reactant by itself, from the clean face, goes on depositing its own metal", "225 to 275 °C": "no growth of Al3Sc, with solid AlN favoured; the co-reactant by itself, from the clean face, goes on depositing its own metal", "300 °C": "no growth of Al3Sc, with solid C favoured; the co-reactant by itself, from the clean face, goes on depositing its own metal", "325 to 500 °C": "no growth of Al3Sc, with solid ScN favoured; the co-reactant by itself, from the clean face, goes on depositing its own metal", "525 to 550 °C": "unlimited growth, off the film's composition, with solid ScN favoured; the co-reactant by itself, from the clean face, goes on depositing its own metal", "575 to 600 °C": "unlimited growth, with solid ScN favoured; the co-reactant by itself, from the clean face, goes on depositing its own metal; the precursor by itself deposits more if its residues can form Sc2C3", "625 to 650 °C": "unlimited growth, with solid ScN favoured; a dose converts or removes nearly all of the main solid within reach, so the amounts may depend on that assumed depth; the co-reactant by itself, from the clean face, goes on depositing its own metal; the precursor by itself deposits more if its residues can form Sc2C3"}}, "one_simulated_cycle": {"about": "Cycle 100 of rev-vdW-DF2's simulation at 400 °C, on each nm². Only the largest amounts are given.", "doses": [{"dose": "Sc(N(CH3)2)3", "gases_given_off_less_taken_up": {"H2(g)": 0.1, "Sc(N(CH3)2)3(g)": -0.012}, "left_after_its_purge": {"Al*": 14, "N*": 8.3, "C2*": 2.4, "C*": 0.58}, "change_in_solids": {"Al(s)": -0.035}}, {"dose": "Al(CH3CH(CH2)CH3)3", "gases_given_off_less_taken_up": {"CH3C(CH2)CH3(g)": 1500000, "H2(g)": 760000, "Al(CH3CH(CH2)CH3)3(g)": -500000, "C2H4(g)": 54, "CH3CCH(g)": 16, "CH3CH(CH3)CH3(g)": 14, "C2H2(g)": 3.3}, "left_after_its_purge": {"Al*": 14, "N*": 8.3, "C2*": 2.2, "C*": 0.82}, "change_in_solids": {"Al(s)": 500000}}], "atoms_still_piling_up_in_each_cycle": {"N": 0.028}}, "simulated_window_up_to_400_°C": {"rev-vdW-DF2": "none", "r²SCAN+rVV10": "none", "optB88-vdW": "none", "RPBE": "none", "agreement": "No functional has one.", "rev-vdW-DF2, if every adsorbate crowds every other": "none"}}